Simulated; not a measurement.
{"formula": "MnRuO4", "space_group": "I4_1md", "property": "surface energy and work function", "of": {"face": "(1 0 0)", "termination": "O, with MnRuO2 at 1.25 Å beneath it as cut"}, "method": {"name": "r²SCAN on a slab", "program": "dft", "known_error": "In our r²SCAN tests on four faces of Fe and Ni, work functions were 0.25 to 1.0 eV too low, and Fe's mean surface energy matched measurement; other magnets' are untested."}, "notes": ["The slab was started in the crystal's magnetic order, and no other was tried at the face.", "The surface stress is rough: in our test on one face of a metal, it went from 0.8 to 1.9 N/m with the mesh and the thickness.", "The moments are sizes, for each element's outermost atoms, however deep those lie. Each is within a sphere whose radius is about 0.4 of its atom's shortest bond, so a change in that bond at the face changes the value by that alone.", "The cut breaks 5.3 Mn–O (1.91 Å) and 5.3 Ru–O (1.93 Å) bonds per nm², for the two new faces together.", "The slab's atoms weren't shaken in DFT, so any distortion that orders the orbitals at the face may have been missed. In our tests with a U on six faces whose ions have a choice of orbitals, shaking lowered two surface energies, by 12 and 23%.", "The slab is bare and stoichiometric. A learned potential (PET-OMat) chose its cut and starting positions, from which r²SCAN relaxed it. A reconstruction may have been missed, and no other thickness was tried.", "The remaining notes are on the crystal's structure and ground state.", "Without a U, r²SCAN can turn an insulating oxide or halide with moments into a metal.", "r²SCAN can give a metal moments that are too large, or that the real one lacks, and can choose the wrong order."], "caution": "Some of these results are doubtful; see the notes after them.", "values": {"surface_energy_J_per_m2": 1.11, "work_function_eV": 6.26, "tensile_surface_stress_averaged_over_directions_N_per_m": 1.1, "outer_atoms_move_out_from_slab_middle_A": {"O": 0.03}, "moment_within_spheres_of_topmost_atoms_μB": {"Mn": {"least": 2.48, "greatest": 3.11}, "Ru": 1.1}, "their_moment_within_spheres_in_the_crystal_μB": {"Mn": 2.47, "Ru": 0.95}}, "structure": {"cell": {"a": 6.336, "c": 5.91}, "sites": [["Mn", "4a", 0, 0, 0], ["Ru", "4a", 0, 0, 0.4979], ["O", "8b", 0, 0.1982, 0.2388], ["O", "8b", 0, 0.1956, 0.7564]], "relaxed_in": "r²SCAN", "starting_structure": "a calculated one from the Alexandria database", "slab": {"atoms": 48, "thickness_A": 12.7, "surface_cell": {"a": 5.91, "b": 6.34, "gamma": 90.0}}}, "ground_state": {"method": "r²SCAN", "program": "dft", "energy_above_hull_meV_per_atom": 4, "magnetic_order": "antiferromagnetic"}, "notes_on_the_results": {"notes": ["In r²SCAN+U (U = 1.7 eV on Mn) the crystal is a metal. Here it's relaxed and cut without the U, which our slabs keep only for closed shells, or for magnets with a clear gap. The slab's d or f electrons may still have settled in other orbitals than the crystal's, which isn't checked directly.", "The remaining notes are on the crystal's structure and ground state.", "The ground state leaves out spin–orbit coupling, which is strong on Ru, and can change or remove the moments, and with them the order and any gap."]}, "run_times": {"this_property": ["The learned potential PET-OMat, first guess at the structure, which DFT may not use (12 atoms): 9 s on 4 vCPUs (AMD EPYC).", "The learned potential PET-OMat, screening and relaxations of candidate slabs, 3 runs (at most 96 atoms): from 61 s (1 face) to 3.6 min (13 faces) on 16 vCPUs (Intel Xeon), summing to 6.4 min.", "r²SCAN relaxation in a fixed cell, 3 runs (spin-polarised, cell with vacuum): from 59 s (48 atoms, 42 k-points, 6 steps) to 4.0 min (36 atoms, 49 k-points, 8 steps) on 16 vCPUs, summing to 6.3 min.", "r²SCAN single point, 6 runs (spin-polarised): from 60 s (12 atoms, 1,815 k-points) to 3.6 min (36 atoms, 121 k-points, cell with vacuum) on 16 vCPUs, summing to 12 min.", "r²SCAN single point with band energies (36 atoms, 121 k-points, bands at 38 k-points, spin-polarised, cell with vacuum): 5.8 min on 16 vCPUs (Intel Xeon).", "Together these used 8.2 vCPU-hours.", "These runs were for 3 cuts of its faces together."]}}